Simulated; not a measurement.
{"formula": "Cs4Sn2Te7", "space_group": "C2/c", "property": "Mössbauer parameters", "of": {"nucleus": "119Sn"}, "method": {"name": "r²SCAN+rVV10", "program": "dft", "known_error": "In our tests its isomer shifts missed 27 measured ones by 0.12 mm/s on average, and its splittings were typically a quarter off, and too large for tin(II)."}, "notes": ["The parameters are for atoms at rest. Velocities are for the γ ray of 23.87 keV. The splitting has the sign of eQVzz, for the excited level's tabulated quadrupole moment Q of −132 mb (Stone, IAEA, INDC(NDS)-0833, 2021).", "The isomer shift is against CaSnO₃ or SnO₂, from the density at the nucleus by a straight line that is fitted to the measured shifts of 27 sites. How well it ranks similar crystals hasn't been tested.", "Spin–orbit coupling is left out, which can move the gradients at and beside Sn and Te. In our tests it moved some heavy elements' by next to nothing, and Bi's in Bi₂Se₃ by over half.", "Where the asymmetry is near 1, the signs and Vzz's axis say little.", "The remaining notes are on the crystal's structure and ground state.", "The gap in r²SCAN+rVV10 is typically 20 to 30% too narrow, by our tests.", "With spin–orbit coupling a gap in r²SCAN+rVV10 is usually too narrow, so it needn't be nearer the real one than the gap without."], "caution": "The crystal's structure or ground state is in some doubt; see the notes after the results.", "structure": {"cell": {"a": 16.515, "b": 7.838, "c": 19.025, "beta": 105.84}, "sites": [["Cs", "8f", 0.0915, 0.2261, 0.4366], ["Cs", "8f", 0.2429, 0.2116, 0.8532], ["Sn", "8f", 0.0471, 0.2691, 0.6526], ["Te", "4e", 0, 0.9594, 0.25], ["Te", "8f", 0.0776, 0.429, 0.2371], ["Te", "8f", 0.0853, 0.2797, 0.9674], ["Te", "8f", 0.2047, 0.2019, 0.6431]], "relaxed_in": "r²SCAN+rVV10", "starting_structure": "a calculated one from the Materials Project"}, "values": {"sites": {"Sn": {"isomer_shift_mm_per_s": 1.81, "quadrupole_splitting_mm_per_s": 0.97, "Vzz_1e21_V_per_m2": -10.3, "asymmetry": 0.92, "Vzz_axis": "at 29° to its shortest bond (to Te)"}}}, "ground_state": {"method": "r²SCAN+rVV10", "program": "dft", "energy_above_hull_meV_per_atom": 6, "magnetic_order": "none"}, "notes_on_the_results": {"notes": ["By Löwdin's projections, Sn's valence shell holds 1.35 s and 2.27 p electrons, of which the p orbital along the axis of Vzz holds 0.79 electrons, and the two across it 0.74 each on average. These counts move charge from anions to cations, so they compare only between sites with like neighbours, and to about 0.03 electron. In our tests an imbalance of under 0.2 electron followed the gradient poorly. In a few test crystals an s electron was worth about +3.6 mm/s of shift, and a p electron −0.4.", "The remaining notes are on the crystal's structure and ground state.", "The ground state's band edges weren't searched for again with spin–orbit coupling, so its gap with that may be too wide."]}, "run_times": {"this_property": ["r²SCAN+rVV10 single point with electric field gradients (26 atoms, 36 k-points): 29 s on 16 vCPUs (AMD EPYC).", "r²SCAN+rVV10 single point (26 atoms, 36 k-points): 43 s on 16 vCPUs (AMD EPYC).", "Together these used 19 vCPU-minutes."]}}